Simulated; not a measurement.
{"formula": "CsSbF4", "space_group": "Pbam", "property": "surface energy and band edges", "of": {"face": "(2 0 1)", "termination": "half a plane of F, with F at 0.25 Å beneath it as cut"}, "method": {"name": "r²SCAN on a slab, with HSE06 for the band edges that are marked so", "program": "dft", "known_error": "In our tests on ten faces, ionisation energies were on average 0.4 eV off in HSE06 and 0.8 in r²SCAN, and up to 1.1 and 1.7 too low (MgO), and seven faces' affinities 0.3 and 0.4 eV off on average, and up to 0.9 and 1.2; the surface energy is untested."}, "notes": ["The band edges are the crystal's own, and leave out the face's states in the gap.", "The cut leaves half of one plane on each side, and a face that ends in a whole plane can have very different values.", "The cut breaks 14.4 Cs–F (3.03 to 3.65 Å) and 1.6 Sb–F (2.24 Å) bonds per nm², for the two new faces together.", "The slab is bare and stoichiometric. A learned potential (PET-OMat) chose its cut and starting positions, from which r²SCAN relaxed it, with its middle held. A reconstruction may have been missed.", "The values leave out spin–orbit coupling.", "The remaining notes are on the crystal's structure and ground state.", "The gap of a halide in r²SCAN is typically 25 to 35% too narrow, by our tests."], "structure": {"cell": {"a": 9.624, "b": 15.711, "c": 6.342}, "sites": [["Cs", "4g", 0.0913, 0.1156, 0], ["Cs", "4h", 0.1391, 0.7622, 0.5], ["Sb", "4g", 0.0288, 0.3712, 0], ["Sb", "4h", 0.2133, 0.499, 0.5], ["F", "4g", 0.1124, 0.7181, 0], ["F", "4h", 0.1629, 0.0968, 0.5], ["F", "8i", 0.11, 0.2949, 0.2237], ["F", "8i", 0.1238, 0.5856, 0.2441], ["F", "8i", 0.159, 0.9527, 0.2797]], "relaxed_in": "r²SCAN", "starting_structure": "a measured one from the Crystallography Open Database", "slab": {"atoms": 240, "thickness_A": 19.2, "surface_cell": {"a": 15.71, "b": 15.92, "gamma": 90.0}}}, "values": {"surface_energy_J_per_m2": 0.16, "ionisation_energy_eV": 6.83, "electron_affinity_eV": 1.74, "ionisation_energy_hse06_eV": 7.38, "electron_affinity_hse06_eV": 1.54, "gap_at_face_eV": 4.37, "filled_surface_states_above_valence_top_eV": 0.14, "empty_surface_states_below_conduction_bottom_eV": 0.58, "tensile_surface_stress_averaged_over_directions_N_per_m": 0.1, "outer_atoms_move_out_from_slab_middle_A": {"F": -0.3}}, "ground_state": {"method": "r²SCAN", "program": "dft", "energy_above_hull_meV_per_atom": 0, "magnetic_order": "none"}, "run_times": {"this_property": ["The learned potential PET-OMat, first guess at the structure, which DFT may not use (48 atoms): 10 s on 4 vCPUs (Intel Xeon).", "The learned potential PET-OMat, screening and relaxations of candidate slabs, 4 runs: from 2.3 min (at most 128 atoms, 1 face) to 13 min (at most 200 atoms, 7 faces) on 16 vCPUs, summing to 26 min.", "r²SCAN relaxation in a fixed cell, 6 runs (cell with vacuum): from 2.8 min (48 atoms, 6 k-points, 5 steps) to 93 min (144 atoms, 4 k-points, 8 steps) on 16 vCPUs (AMD EPYC), summing to 2.4 h.", "r²SCAN relaxation in a fixed cell (240 atoms, 4 k-points, cell with vacuum, 10 steps): 3.4 h on 32 vCPUs (Intel Xeon).", "r²SCAN single point, 11 runs: from 18 s (48 atoms, 24 k-points) to 29 min (144 atoms, 4 k-points, cell with vacuum) on 16 vCPUs, summing to 66 min.", "r²SCAN single point (48 atoms, 4 k-points, cell with vacuum): 1.8 min on 4 vCPUs (AMD EPYC).", "r²SCAN single point (240 atoms, 4 k-points, cell with vacuum): 15 min on 32 vCPUs (Intel Xeon).", "r²SCAN single point with band energies, 2 runs (cell with vacuum): 4.3 min (96 atoms, 12 k-points, bands at 14 k-points) and 34 min (144 atoms, 8 k-points, bands at 10 k-points) on 16 vCPUs (AMD EPYC).", "r²SCAN single point with band energies, 2 runs (48 atoms, bands at 1 k-point): 40 s (6 k-points) and 44 s (8 k-points) on 4 vCPUs (Intel Xeon).", "r²SCAN single point with band energies (240 atoms, 4 k-points, bands at 12 k-points, cell with vacuum): 45 min on 32 vCPUs (Intel Xeon).", "HSE06 single point with band energies (48 atoms, 6 k-points, bands at 3 k-points): 5.5 min on 32 vCPUs (AMD EPYC).", "HSE06 single point (48 atoms, 4 k-points, cell with vacuum): 21 min on 16 vCPUs (AMD EPYC).", "HSE06 single point, 2 runs (cell with vacuum): 43 min (96 atoms, 2 k-points) and 1.7 h (144 atoms, 1 k-point) on 32 vCPUs (Intel Xeon).", "Together these used 298 vCPU-hours.", "These runs were for 4 cuts of its faces together."]}}